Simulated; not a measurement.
{"formula": "Cu2BeSiTe4", "space_group": "I-42m", "property": "point defect", "of": {"defect": "Si on Be's site"}, "method": {"name": "r²SCAN+rVV10 supercell at one k-point, searched from several starting structures in PBEsol, corrected for its size, and set against HSE06's band edges", "program": "VASP 6.6.1, with our DFT code for the band edges and the permittivity, and pydefect 0.10.1 for the correction", "known_error": "This sort of defect wasn't checked systematically, but donors' levels deeper than 0.1 eV were 0.4 eV from measured ones on average, and anion vacancies' 0.6 eV; formation energies were 0.5 eV off for Schottky and Frenkel pairs, nearly all in halides, and a like calculation of neutral oxygen vacancies was 0.8 eV off."}, "notes": ["Charges from +2 to −2 were calculated, in a supercell of 48 atoms whose images lie 10.9 Å apart. There, at one mean-value k-point, away from Γ, VASP relaxed 15 defect structures with PBEsol, and then, with r²SCAN+rVV10, the best at each charge that the defect held. A relaxation stops, often at its first step in the second functional, once it is predicted to gain under 4 meV more in the first or 8 meV in the second, and that gain is counted. One that runs out of steps may have up to 50 meV left. The size correction (after Kumagai and Oba) uses a static permittivity of 11.9 to 12.0 by axis.", "The remaining notes are on the crystal's structure and ground state.", "The ground state's two gaps alone don't show whether spin–orbit coupling has inverted the bands.", "r²SCAN+rVV10 puts Cu's and Ag's filled d levels too high, so such a compound's gap is typically 0.6 to 1.1 eV too narrow, and can close.", "With spin–orbit coupling a gap in r²SCAN+rVV10 is usually too narrow, unless the bands are inverted, so it needn't be nearer the real one than the gap without."], "caution": "Some of these results are doubtful; see the notes after them.", "values": {"host_band_gap_eV": 0.82, "stable_charges": [2, 1, 0], "transition_levels": [{"charges": "+2/+1", "above_valence_band_eV": 0.17, "below_conduction_band_eV": 0.65}, {"charges": "+1/0", "above_valence_band_eV": 0.3, "below_conduction_band_eV": 0.52}], "formation_energy_with_fermi_level_at_valence_band_top_eV": {"+2": 0.96, "+1": 1.14, "0": 1.43, "-1": 2.36, "-2": 3.62}, "formation_energy_with_fermi_level_in_mid_gap_eV": 1.43, "growth_for_these_energies": {"favours_the_defect": "most", "chemical_potentials_from_elements_at_0_K_eV": {"Si": -0.02, "Be": -0.78}, "in_equilibrium_with": ["the phases into which the crystal would decompose, in its place", "solid BeTe from the Materials Project", "solid Cu₄Si from our own calculations", "solid Si₂Te₃ from our own calculations", "solid Cu₃SiTe₄ from Alexandria"]}, "unpaired_electrons": {"+2": 0, "+1": 1, "0": 0}, "capture_of_a_carrier": {"charge_before": 1, "captures": "electron", "zero_phonon_line_eV": 0.52, "relaxation_energy_eV": 0.44, "mean_phonon_energy_meV": null, "huang_rhys_factor": null, "classical_barrier_to_nonradiative_capture_eV": null, "emission_peak_if_radiative_eV": null, "emission_width_at_300_K_eV": null}}, "structure": {"cell": {"a": 5.786, "c": 11.838}, "sites": [["Cu", "4d", 0, 0.5, 0.25], ["Be", "2a", 0, 0, 0], ["Si", "2b", 0, 0, 0.5], ["Te", "8i", 0.244, 0.244, 0.1245]], "relaxed_in": "r²SCAN+rVV10", "starting_structure": "a calculated one, made by putting other elements into a structure from the Materials Project or the Crystallography Open Database and relaxing it with the learned potential PET-OMat"}, "ground_state": {"method": "r²SCAN+rVV10", "program": "our DFT code", "energy_above_hull_meV_per_atom": 33, "magnetic_order": "none"}, "notes_on_the_results": {"notes": ["Aligned by the mean electrostatic potential, HSE06's valence-band top lies 0.42 eV below r²SCAN+rVV10's, and its conduction-band bottom 0.08 eV above r²SCAN+rVV10's, whose gap is 0.31 eV with the supercell's settings. These values leave out spin–orbit coupling, which narrows the ground state's gap by 0.16 eV. Unless it is said below, a deep level stays put while those edges move, so its depth changes by that edge's shift.", "No negative state was found to be stable in the gap (though the crossing (0/−1) lies only 0.11 eV inside the conduction band).", "At a charge of +2, it has 4 Te at 2.59 Å, where Be had 4 Te at 2.48 Å. At a charge of +1, with one unpaired electron and 50% of the atoms' spin on one Si and two Te, it has 4 Te at 2.61 Å, where Be had 4 Te at 2.48 Å. At a charge of 0, it has 2 Cu at 2.60 Å, 3 Te at 2.76 Å and 1 Si at 2.89 Å, where Be had 4 Te at 2.48 Å (of which 1 Te is now 4.45 Å away), and lies 2.0 Å off the site.", "These energies put the crystal 33 meV per atom above its competing phases of other formulas, so it is taken as level with them, which narrows the chemical potentials' range or fixes them.", "At a charge of +1 the defect can capture an electron from the conduction-band bottom, which frees 0.52 eV. The atoms then rearrange, by 11.6 amu^½ Å in mass-weighted distance, and give 0.44 eV to phonons, so the emission peaks at 0.08 eV. An atom moves by 1.5 Å or more, so that distance is too long if a like site lies nearer. By the forces that set off that motion, the phonons' mean energy is 14 meV, and so the Huang–Rhys factor is 31. That makes the band 0.19 eV wide at half its height in the cold, and 0.36 eV at 300 K. The two states' parabolas cross 0.00 eV up, which is the classical barrier to capture without light. Any error in HSE06's gap passes into these energies. One pair of parabolas doesn't describe so long a move, so the phonons' energy, the Huang–Rhys factor and the barrier can't be trusted. By these energies so much of what the capture frees goes to phonons that it would hardly give light, so its peak and width are only for information. In our tests in GaN, this method's emission peaks were 0.15 to 0.9 eV too low.", "That near the valence-band top, and at so high a charge, (+2/+1) may not lie in the gap at all, given the error of the correction for the cell's size. Not every starting structure settled in the search for a distortion that traps an electron at a charge of +2, so a lower state at a charge of +1 may have been missed.", "At a charge of −2, where it isn't stable, the last carriers may be the band's own, which only so small a cell holds near the defect. The level (+2/+1) lies inside r²SCAN's own valence band, and would leave the gap if it moved with that edge to HSE06's. The level (+1/0) lies inside r²SCAN's own valence band, and would leave the gap if it moved with that edge to HSE06's. The charge +1 is stable by only 0.06 eV, which is within this method's error, so it may not be stable at all. At a charge of 0 it has moved so far that it is really an interstitial beside a vacancy. Only the nearest neighbours are listed, so longer bonds may be left out."]}, "run_times": {"this_property": ["Our DFT code, r²SCAN single point, 2 runs (8 atoms): 6 s (75 k-points) and 17 s (200 k-points) on 4 vCPUs.", "Our DFT code, r²SCAN single point with band energies, 3 runs (8 atoms): from 8 s (5×5×5 k-mesh, bands at 4 k-points) to 18 s (147 k-points, bands at 71 k-points) on 4 vCPUs, summing to 35 s.", "Our DFT code, HSE06 single point with band energies (8 atoms, 75 k-points, bands at 3 k-points): 89 s on 16 vCPUs (AMD EPYC).", "Our DFT code, HSE06 single point (8 atoms, 75 k-points): 22 s on 16 vCPUs (AMD EPYC).", "Our DFT code, r²SCAN DFPT Γ-point phonons, permittivity and Born charges with their ground state (8 atoms, 200 k-points, further k-points of its own for the field's response): 2.7 min on 4 vCPUs (AMD EPYC 9R45).", "pydefect, finite-size charge corrections, 17 runs: 2 to 3 s each on 4 vCPUs (AMD EPYC), summing to 36 s.", "Its runs, timed or not, include those on the perfect crystal, and any on an element, but not those behind its hull of competing phases."]}}